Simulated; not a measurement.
{"fragment": "Si(CH3)3", "formula": "SiC3H9", "face": "Co(0001)", "about": "Part of a network of reactions for the thermal atomic layer deposition of Co on itself. The slab was cut from the crystal at rev-vdW-DF2's lattice (a = 2.478, c = 4.003 Å), and is 6.0 Å thick, with its lowest 50% of atoms held. It's a magnet in rev-vdW-DF2, with up to 1.7 μB on an atom, and the learned potentials that proposed its structures take no spin. In rev-vdW-DF2's tests of this slab with Cl, CO and an adatom, a finer k-mesh than the energies' moved an energy of adsorption by up to 0.02 eV (1.2%), a wider cell (where the site was the same) by 0.01 eV (0.7%), and more held layers by 0.02 eV (0.9%), where the percentages are of those energies' mean size. r²SCAN+rVV10 makes the clean slab a stronger magnet than rev-vdW-DF2 does (1.80 μB an atom against 1.67), and can stand apart on it: counted from CH₄ and H₂, it puts a C atom 0.67 eV higher, against at most 0.13 on the pure metals without spin.", "method": "Plane-wave PAW DFT. rev-vdW-DF2 made the structures and vibrations, from starts that learned potentials proposed, and r²SCAN+rVV10, optB88-vdW and RPBE are single points on those structures. optB88-vdW is close kin to rev-vdW-DF2, so their agreement shows little, and RPBE has no dispersion, so it binds large fragments too weakly. A star marks what is adsorbed. Each fragment is alone in its cell on a clean face, where a film that grows is crowded and rough. Energies are electronic, with no zero-point energy unless they say so. The slab is Co64, with its lowest 32 atoms held, in a cell of 0.85 nm² by 22.5 Å, with a dipole correction. Its k-mesh is 2×2 shifted for structures and 3×3 shifted for energies, which are extrapolated from a Gaussian smearing of 0.2 eV. Each energy had a search for lower electronic states. rev-vdW-DF2's also tested for a magnet, and the other methods have spin only where it found one. Free molecules and solids were relaxed in rev-vdW-DF2 too, in cells and meshes of their own, and each method has one cutoff for them and the slab. Atoms count as bonded within 1.22 times the sum of their covalent radii plus 0.1 Å, and hollows of different stacking aren't told apart. Wavenumbers are with the slab held still, so by the reduced mass the stretch of a bond to one of its atoms is too low, by up to about half where that atom is much the lighter.", "search": "The learned potential PET-MAD relaxed 112 starts, which were made by docking it at random sites. It then tried 64 changes to the lowest. Another learned potential relaxed 144 more starts. DFT relaxed 5 of the proposed structures.", "known_errors": ["Against 9 binding energies of H, O and small molecules on Ru, Rh and Ir, derived from measurements, the mean absolute error was 0.33 eV (29% of the mean size) in rev-vdW-DF2, 0.49 (43%) in r²SCAN+rVV10, 0.33 (29%) in optB88-vdW and 0.29 (25%) in RPBE. In rev-vdW-DF2, all of them were too strong. RPBE's error is mostly that of NH₃ and two alkanes, which it binds too weakly or not at all. In rev-vdW-DF2, 7 differences between them of over 0.2 eV (0.61 on average) were 25% off, and 100% had the right sign. So rev-vdW-DF2 missed our pass mark (0.2 eV and 25%, with differences under 50% off and 85% right in sign). Trends between faces are barely tested. No measured case had a halogen, a precursor or a large ligand, or was on Mo or a compound.", "A random 75 early fragments were searched again, about three times as hard and from another seed. In rev-vdW-DF2 that found a state over 0.1 eV lower (3% of a mean formation energy) in 6 of them, by at most 0.8 eV. The larger ones among them had had about 50 to 65 starts on PET-MAD, where later ones have 112."], "first_starts_that_became_something_else_on_PET-MAD": {"Si(CH)(CH3)2* + 2 H*": 1}, "formation_energy_eV": {"reaction": "3 CH4(g) + SiH4(g) → Si(CH3)3* + 3.5 H2(g)", "rev-vdW-DF2": -0.18, "r²SCAN+rVV10": -0.27, "optB88-vdW": -0.19, "RPBE": 1.15, "range": "1.42 eV, 317% of their mean size (0.09 eV without RPBE)", "signs": "differ, but only by RPBE's"}, "in_rev-vdW-DF2": {"bonded": "Si to 3 Co", "bonds_to_the_slab_Å": {"Si5–Co(s)": [2.58, 2.58, 2.59]}, "own_bonds_Å": {"C1–Si5": 1.91, "Si5–C6": 1.91, "Si5–C10": 1.91}, "bader_charge_e": 0.0, "bader_charges_e": {"C1": -0.68, "Si5": 1.97, "C6": -0.68, "C10": -0.68}, "work_function_eV": {"clean": 5.21, "with_it": 4.58}, "d_band_centre_of_the_bonded_atoms_when_clean_eV": -1.39, "moment_of_the_cell_μB": {"clean": 106.89, "with_it": 106.43}, "largest_move_of_a_slab_atom_Å": 0.05, "wavenumbers_cm-1": "50 52 58 123 124 143 153 167 167 227 229 280 581 643 643 680 685 686 811 824 824 1210 1210 1227 1375 1387 1388 1391 1391 1410 2901 2901 2902 2985 2986 2987 3016 3016 3017", "structure_Å": "C1 0.00 0.00 3.01; H2 0.08 1.07 2.76; H3 -0.17 -0.09 4.10; H4 0.96 -0.48 2.77; Si5 -1.50 -0.86 2.20; C6 -3.00 0.01 3.01; H7 -3.06 1.08 2.77; H8 -2.84 -0.09 4.10; H9 -3.96 -0.46 2.77; C10 -1.51 -2.59 3.01; H11 -2.40 -3.18 2.77; H12 -0.62 -3.19 2.77; H13 -1.50 -2.40 4.10; Co(s) -0.28 -0.15 0.04; Co(s) -2.74 -0.15 0.04; Co(s) -1.51 -2.28 0.04"}, "run_times": ["a search for a fragment's poses with the learned potential PET-MAD (77 atoms): 677 s on 16 vCPUs (Intel Xeon).", "relaxations with a learned potential, and not DFT (77 atoms): 23 s on one shared H100.", "rev-vdW-DF2 relaxation of a slab, 6 runs (64 to 77 atoms): 82 to 493 s each on 16 vCPUs (AMD EPYC, Intel Xeon).", "rev-vdW-DF2 single point on a slab, with a search for lower electronic states, 3 runs (64 to 77 atoms): 138 to 611 s each on 16 vCPUs (Intel Xeon).", "r²SCAN+rVV10 single point on a slab, with a search for lower electronic states, 2 runs (64 to 77 atoms): 241 to 394 s each on 16 vCPUs (AMD EPYC).", "optB88-vdW single point on a slab, with a search for lower electronic states, 2 runs (64 to 77 atoms): 191 to 277 s each on 16 vCPUs (AMD EPYC, Intel Xeon).", "RPBE single point on a slab, with a search for lower electronic states, 2 runs (64 to 77 atoms): 124 to 204 s each on 16 vCPUs (AMD EPYC).", "rev-vdW-DF2 force constants of an adsorbate by finite differences in the DFT code, 3 runs (77 atoms): 467 to 762 s each on 16 vCPUs (AMD EPYC)."]}